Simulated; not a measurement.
{"formula": "Fe5Rh6Ge", "space_group": "P2/m", "property": "magnetocrystalline anisotropy and orbital moments", "method": {"name": "r²SCAN with spin–orbit coupling, in the projected form, by second variation, summed by tetrahedra, without the spins' canting", "program": "dft", "known_error": "On 20 ferromagnetic metals in our tests, given their measured structures and orders, it had the measured easy direction for 16 and the anisotropy constant within a factor of two for 10, but another order can reverse its sign. r²SCAN has no unique form for spins that can tilt. On 60 random magnets with small cells, in the DFT code but with smearing, older PAW data and coarser k-meshes, the spin–orbit part in its multicollinear form, which we trust less, differed from the projected form's by a median of 21%, and had the other sign for 6."}, "notes": ["The anisotropy is for 0 K, and includes the dipolar energy. We haven't tested the orbital moments against measurements.", "An element's sites are numbered as they come in the structure.", "The remaining notes are on the crystal's structure and ground state.", "r²SCAN puts the magnetic metals Cr, Fe and Co too low in energy beside many of their compounds, so one that has been made can seem unstable, most of all where that element is among its competing phases.", "r²SCAN can give a metal moments that are too large, or that the real one lacks, and can choose the wrong order."], "caution": "Some of these results are doubtful; see the notes after them.", "values": {"anisotropy_constant_MJ_per_m3": 0.066, "anisotropy_energy_meV_per_magnetic_atom": 0.013, "easy_axis": "[1 0 −1]", "hard_axis": "[201]", "direction_is_clear_of_the_k_point_error": false, "spin_magnetisation_T": 1.54, "orbital_moments_μB": {"spins along [1 0 −1]": {"Fe1": 0.06, "Fe2": 0.062, "Fe3": 0.065, "Rh1": 0.044, "Rh2": 0.046}, "spins along b": {"Fe1": 0.06, "Fe2": 0.064, "Fe3": 0.066, "Rh1": 0.045, "Rh2": 0.043}}}, "structure": {"cell": {"a": 4.298, "b": 5.815, "c": 6.657, "beta": 104.69}, "sites": [["Fe", "1a", 0, 0, 0], ["Fe", "2m", 0.3561, 0, 0.6562], ["Fe", "2n", 0.3565, 0.5, 0.6538], ["Rh", "2j", 0.5, 0.2504, 0], ["Rh", "4o", 0.1323, 0.2508, 0.3215], ["Ge", "1b", 0, 0.5, 0]], "relaxed_in": "r²SCAN", "starting_structure": "a calculated one from the Alexandria database"}, "ground_state": {"method": "r²SCAN", "program": "dft", "energy_above_hull_meV_per_atom": 5, "magnetic_order": "ferromagnetic"}, "notes_on_the_results": {"notes": ["Spin–orbit coupling is added to the collinear state by second variation. In r²SCAN the spin moments within atomic spheres are Fe1 3.39, Fe2 3.42, Fe3 3.37, Rh1 0.80, Rh2 0.82 μB. The magnetic atoms are taken to be those of Fe1, Fe2 and Fe3.", "The easiest direction comes out as [1 0 −1]. Spins along b cost 0.0133 meV per magnetic atom more, and along [201], the hardest, 0.0315. The barrier between the first two is K = 0.066 MJ/m³, to within about 0.035 from the k-points and how they are summed. K is too near its error, so which direction is easier isn't settled.", "In meV per magnetic atom, the energy along b less that along [1 0 −1] is made of +0.0092 from spin–orbit coupling in second variation with smearing, −0.0021 from removing the smearing and +0.0062 from the dipolar fields between the atoms (without a sample's shape). Half the change in each element's spin–orbit energy is Fe −0.0042, Rh +0.0099, Ge +0.0019. That splits what two elements cause together equally between them, and would add up to the first part if second order were exact.", "Orbital moments are means over a site's atoms, projected on orthogonalised (Löwdin) atomic orbitals, in second variation, and positive where parallel to the atom's spin.", "The anisotropy field 2|K|/M would be 0.108 T and the hardness 0.19, but no field, magnetic hardness or energy product is given as a value, since K's sign isn't settled.", "The dipolar part is summed over the spin density of the run without spin–orbit coupling. It leaves out each atom's field on itself, taking an atom to be all the points that lie nearest to it.", "In its projected form, r²SCAN sees the spin density only along the direction that is being tested, so a tilt of the spins away from that direction has no exchange field. Symmetry lets the spins cant when they lie along some of these directions. The projected form leaves out the energy of that canting, which can exceed the whole anisotropy, and reverse its sign.", "By the DFT code's own check, second variation's spin–orbit part may be off even in sign, through terms of higher order in the coupling or too coarse a k-mesh.", "The finest k-mesh has 2,304 points. The directions' energies are summed on it by tetrahedra, which have no smearing but converge more slowly with the k-mesh. The density, the spin and orbital moments and the elements' shares have a Gaussian smearing of 0.1 eV. The PAW data and the cutoff, of 561 eV, are the defaults of the DFT code.", "The remaining notes are on the crystal's structure and ground state.", "The ground state leaves out spin–orbit coupling, which is strong on Rh, and can change or remove the moments, and with them the order and any gap."]}, "run_times": {"this_property": ["r²SCAN single point (12 atoms, 288 k-points, spin-polarised): 38 s on 8 vCPUs (Intel Xeon).", "NumPy and SciPy, dipolar sum over the spin density: 4 s on 8 vCPUs (Intel Xeon).", "r²SCAN single point with force-theorem magnetic anisotropy, continued from the converged state (12 atoms, 288 k-points, 2,304-point k-mesh for the non-self-consistent bands, spin-polarised): 8.2 min on 8 vCPUs (Intel Xeon).", "Together these used 71 vCPU-minutes."]}}